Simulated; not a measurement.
{"formula": "Pd2ZrAl", "space_group": "Fm-3m", "property": "surface energy and work function", "of": {"face": "(1 0 0)", "termination": "half a plane of Pd, with ZrAl at 1.61 Å beneath it as cut"}, "method": {"name": "r²SCAN on a slab", "program": "dft", "known_error": "In our r²SCAN tests, work functions were 0.2 eV too low on average and up to 0.7 (37 faces of 16 crystals), and five elements' mean surface energies within 21% of measurement; compounds' are untested."}, "notes": ["The surface stress is rough: in our test on one face of a metal, it went from 0.8 to 1.9 N/m with the mesh and the thickness.", "The cut leaves half of one plane on each side, and a face that ends in a whole plane can have very different values.", "The cut breaks 19.4 Pd–Al (2.78 Å), 19.4 Pd–Pd (3.21 Å), 19.4 Pd–Zr (2.78 Å) and 9.7 Zr–Al (3.21 Å) bonds per nm², for the two new faces together.", "The slab is bare and stoichiometric. A learned potential (PET-OMat) chose its cut and starting positions, from which r²SCAN relaxed it. A reconstruction may have been missed, and no other thickness was tried.", "The remaining notes are on the crystal's structure and ground state.", "A real form can lie above another if it is made at high pressure or temperature. DFT can also misrank two forms, as r²SCAN puts rutile above anatase, and hcp Co above bcc."], "caution": "The crystal's structure or ground state is in some doubt; see the notes after the results.", "structure": {"cell": {"a": 6.423}, "sites": [["Pd", "8c", 0.25, 0.25, 0.25], ["Zr", "4a", 0, 0, 0], ["Al", "4b", 0.5, 0.5, 0.5]], "relaxed_in": "r²SCAN", "starting_structure": "a calculated one from the Materials Project", "slab": {"atoms": 40, "thickness_A": 16.1, "surface_cell": {"a": 4.54, "b": 9.08, "gamma": 90.0}}}, "values": {"surface_energy_J_per_m2": 1.84, "work_function_eV": 4.2, "tensile_surface_stress_averaged_over_directions_N_per_m": 2.5, "outer_atoms_move_out_from_slab_middle_A": {"Pd": {"least": -0.3, "greatest": -0.19}}}, "ground_state": {"method": "r²SCAN", "program": "dft", "energy_above_hull_meV_per_atom": 27, "magnetic_order": "none"}, "notes_on_the_results": {"notes": ["Another cut of this face gives 1.88 J/m², as the mean of its two sides.", "The remaining notes are on the crystal's structure and ground state.", "The crystal lies 27 meV per atom above another structure of this formula, one from OQMD in space group P6_3/mmc."]}, "run_times": {"this_property": ["The learned potential PET-OMat, first guess at the structure, which DFT may not use (4 atoms): 10 s on 4 vCPUs (Intel Xeon).", "The learned potential PET-OMat, screening and relaxations of candidate slabs, 3 runs (at most 112 atoms): from 30 s (1 face) to 1.9 min (8 faces) on 16 vCPUs (Intel Xeon), summing to 3.0 min.", "r²SCAN relaxation in a fixed cell, 5 runs (cell with vacuum): from 16 s (20 atoms, 64 k-points, 5 steps) to 81 s (40 atoms, 32 k-points, 9 steps) on 16 vCPUs (AMD EPYC), summing to 3.3 min.", "r²SCAN single point, 4 runs (cell with vacuum): from 20 s (20 atoms, 144 k-points) to 57 s (40 atoms, 72 k-points) on 16 vCPUs (AMD EPYC), summing to 2.7 min.", "r²SCAN single point, 6 runs: from 30 s (4 atoms, 2,592 k-points) to 1.8 min (8 atoms, 1,512 k-points) on 4 vCPUs (AMD EPYC), summing to 6.0 min.", "Together these used 2.8 vCPU-hours.", "These runs were for 5 cuts of its faces together."]}}